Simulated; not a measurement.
{"formula": "Ba5In3", "space_group": "P4/ncc", "property": "Bader charges", "method": {"name": "r²SCAN, with Bader's analysis of the density", "program": "our DFT code", "known_error": "In our tests on over 100 crystals, our DFT code's and VASP's mean charges of an element differed by 0.01 e in the median, and by about 0.3 e at most, in perchlorates, where our DFT code's match a calculation with all the electrons."}, "notes": ["Sites are numbered by element in the order of the structure's list, and are given only where an element's atoms differ by 0.05 e or more.", "A Bader charge is not an oxidation state: in a salt it's usually smaller, and in an alloy it also counts how the atoms share the space.", "Our own script averages the atoms' charges, and gives any maximum of the density on a bond between two like atoms of a non-metal or metalloid to those atoms.", "Electrons between the atoms, as in an electride, count as an atom's unless the density has a maximum there."], "caution": "The crystal's structure or ground state is in some doubt; see the notes after the results.", "structure": {"origin_choice": 2, "cell": {"a": 9.12, "c": 17.706}, "sites": [["Ba", "4c", 0.25, 0.25, 0.2279], ["Ba", "16g", 0.0583, 0.5811, 0.1061], ["In", "4c", 0.25, 0.25, 0.0114], ["In", "8f", 0.1404, 0.8596, 0.25]], "relaxed_in": "r²SCAN", "starting_structure": "a calculated one from the Alexandria database"}, "values": {"mean_charges_e": {"Ba": 1.03, "In": -1.71}, "charges_of_unlike_sites_e": {"In1": -2.19, "In2": -1.47}, "mean_basin_volumes_Å3": {"Ba": 38.2, "In": 59.0}}, "ground_state": {"method": "r²SCAN", "program": "our DFT code", "energy_above_hull_meV_per_atom": 20, "magnetic_order": "ferromagnetic"}, "notes_on_the_results": {"notes": ["The remaining notes are on the crystal's structure and ground state.", "DFT often gives a metal weak moments that the real one lacks, so this one's may not be real."]}, "run_times": {"this_property": ["Our DFT code, r²SCAN single point with Bader charges (32 atoms, 64 k-points, spin-polarised): 7.8 min on 16 vCPUs (Intel Xeon)."]}}